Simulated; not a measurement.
{"material": "amorphous Ti₀.₇Al₀.₃O₁.₈₅ on SiGe₃", "family": "amorphous insulators on silicon, germanium and other cubic channels", "design": {"channel": "SiGe3", "host": "Ti", "guest": "Al", "share": 0.3, "nitrogen": 0}, "what": "one periodic stack of amorphous Ti₀.₇Al₀.₃O₁.₈₅ and SiGe₃(001), with two interfaces", "formula": "Al14Ti32Ge64O101Si24", "method": "A stack is periodic, with two abrupt interfaces on SiGe₃(001), and has no native oxide, interlayer, hydrogen or fixed charge. The insulator has just enough extra anions to take the electrons of the faces' cut bonds. The channel is an unstrained, ordered cell of eight atoms, and not a random alloy. The insulator was melted and quenched between the faces by the learned potential PET-MAD, with every mass set to 25 u, under restraints that keep the channel whole, its back bonds free of anions, the anions apart and the film unpolarised. Then r²SCAN relaxed it for up to about eight steps at one k-point, with the channel's inner planes held, and lined up the two sides by the potentials at their atoms. The insulator's edges are medians over 6 cells of the glass alone, which PET-MAD quenched and r²SCAN relaxed. They are from PBE0 with 1/ε∞ of exact exchange, in one snapshot of PET-MAD's zero-point and 300 K vibrations. The channel's edges are HSE06's at r²SCAN's lattice, with the valence edge raised as spin–orbit coupling raises r²SCAN's. The code is our DFT code, but for the channel's lattice and spin–orbit shift and the glass's ε∞, which are VASP's.", "check_against_measurements": {"summary": "This method failed its check, against internal photoemission from one group on 12 channels and photoemission from seven groups on silicon. Between channels, a change in the insulator's conduction edge over the channel's valence edge was 0.68 eV off (root mean square), where 0.5 was allowed and predicting no change gives 0.70. A change of insulator was 0.69 eV off for electrons, against 0.64, and 0.87 for holes, against 0.92. Without silica, both were about twice as far off as predicting no change. Against internal photoemission, the conduction edges of insulators other than silica lay 0.5 eV too low on silicon, on average, and 0.5 eV too high on germanium. Barriers for holes were 0.7 eV too high on average, and Al₂O₃'s and HfO₂'s on silicon 0.9 to 2.3 eV too high. Nine of the alloy channels weren't compared, SiGe among them. The channel's gap, which the barrier for electrons subtracts, is unchecked, as are the density, the permittivity and the bonds.", "properties": {}}, "caveats": ["The potential feels no long-range field, and it sets where the ions near the interface end up, and so the interface's dipole. Melting eight pairs again in r²SCAN moved their mean barriers by up to 0.7 eV, and the standard errors leave that out.", "A stack has a gap if r²SCAN gives it over 0.3 eV at its one k-point. The others are averaged in, and the mean is unsound if they are the majority.", "By our own rule, a cell is partly crystallised if its cations' strongest Bragg peak is over half a perfect crystal's. Glassy ones have 0.15 to 0.4 of it, and some lie between.", "The hybrid's gaps of these glasses can miss those of real films by about 2 eV either way. Silica's is 9.9 eV against a measured 8.9 (Afanas'ev and Stesmans, 2000)."], "this_stack": {"electron_barrier_ev": 1.266, "hole_barrier_ev": 3.208, "r2scan_gap_at_one_k_point_ev": 0.918}, "mean_of_all_stacks": {"electron_barrier_ev": 0.985, "hole_barrier_ev": 3.488, "percent_with_a_gap": 90.0}, "partly_crystallised": false, "strongest_bragg_peak_of_the_cations": 0.242, "mean_atom_of_the_channel_faces": {"bonds_to_insulator_anions": 2.0, "bonds_to_insulator_cations": 0.0, "bonds_along_the_face": 0.0, "share_with_under_four_bonds": 0.0}, "largest_force_left_ev_angstrom": 0.098, "quench_ps": 13.8, "structure_from_learned_potential": {"lattice_angstrom": [[11.229, 0.0, 0.0], [0.0, 11.229, 0.0], [0.0, 0.0, 31.755]], "sites_fractional": [["Ge", 0.9737, 0.9693, 0.442], ["Ge", 0.262, 0.2709, 0.433], ["Ge", 0.0165, 0.5143, 0.4383], ["Ge", 0.2217, 0.7292, 0.4414], ["Ge", 0.5092, 0.0154, 0.4442], ["Ge", 0.7255, 0.2269, 0.4401], ["Ge", 0.48, 0.4824, 0.4373], ["Ge", 0.7618, 0.76, 0.4405], ["Ge", 0.3721, 0.1176, 0.3964], ["Ge", 0.3664, 0.6266, 0.3964], ["Ge", 0.8691, 0.116, 0.3979], ["Ge", 0.8694, 0.6199, 0.3962], ["Si", 0.1248, 0.3819, 0.3923], ["Si", 0.1206, 0.8729, 0.3974], ["Si", 0.6255, 0.373, 0.3963], ["Si", 0.6217, 0.8771, 0.3995], ["Si", 0.2446, 0.9954, 0.3545], ["Si", 0.2493, 0.5012, 0.3515], ["Si", 0.7447, 0.9953, 0.3541], ["Si", 0.7463, 0.4964, 0.3538], ["Ge", 0.997, 0.2472, 0.3547], ["Ge", 0.998, 0.7484, 0.3536], ["Ge", 0.4989, 0.2481, 0.3537], ["Ge", 0.5003, 0.7518, 0.3553], ["Ge", 0.1264, 0.1236, 0.3094], ["Ge", 0.3736, 0.3764, 0.3094], ["Ge", 0.1264, 0.6236, 0.3094], ["Ge", 0.3736, 0.8764, 0.3094], ["Ge", 0.6264, 0.1236, 0.3094], ["Ge", 0.8736, 0.3764, 0.3094], ["Ge", 0.6264, 0.6236, 0.3094], ["Ge", 0.8736, 0.8764, 0.3094], ["Ge", 0.0014, 0.9986, 0.2642], ["Ge", 0.2486, 0.2514, 0.2642], ["Ge", 0.0014, 0.4986, 0.2642], ["Ge", 0.2486, 0.7514, 0.2642], ["Ge", 0.5014, 0.9986, 0.2642], ["Ge", 0.7486, 0.2514, 0.2642], ["Ge", 0.5014, 0.4986, 0.2642], ["Ge", 0.7486, 0.7514, 0.2642], ["Ge", 0.3736, 0.1236, 0.22], ["Ge", 0.3736, 0.6236, 0.22], ["Ge", 0.8736, 0.1236, 0.22], ["Ge", 0.8736, 0.6236, 0.22], ["Si", 0.1264, 0.3764, 0.22], ["Si", 0.1264, 0.8764, 0.22], ["Si", 0.6264, 0.3764, 0.22], ["Si", 0.6264, 0.8764, 0.22], ["Si", 0.2486, 0.9986, 0.1768], ["Si", 0.2486, 0.4986, 0.1768], ["Si", 0.7486, 0.9986, 0.1768], ["Si", 0.7486, 0.4986, 0.1768], ["Ge", 0.0014, 0.2514, 0.1768], ["Ge", 0.0014, 0.7514, 0.1768], ["Ge", 0.5014, 0.2514, 0.1768], ["Ge", 0.5014, 0.7514, 0.1768], ["Ge", 0.1264, 0.1236, 0.1326], ["Ge", 0.3736, 0.3764, 0.1326], ["Ge", 0.1264, 0.6236, 0.1326], ["Ge", 0.3736, 0.8764, 0.1326], ["Ge", 0.6264, 0.1236, 0.1326], ["Ge", 0.8736, 0.3764, 0.1326], ["Ge", 0.6264, 0.6236, 0.1326], ["Ge", 0.8736, 0.8764, 0.1326], ["Ge", 0.0019, 0.002, 0.0879], ["Ge", 0.2594, 0.2457, 0.0857], ["Ge", 0.0003, 0.5014, 0.0858], ["Ge", 0.2498, 0.7529, 0.0857], ["Ge", 0.5049, 0.9952, 0.0854], ["Ge", 0.7536, 0.2522, 0.0859], ["Ge", 0.5078, 0.4903, 0.087], ["Ge", 0.7546, 0.7482, 0.0875], ["Ge", 0.3893, 0.1201, 0.0372], ["Ge", 0.3879, 0.6247, 0.0463], ["Ge", 0.8841, 0.1303, 0.0418], ["Ge", 0.8749, 0.6283, 0.0389], ["Si", 0.1346, 0.3788, 0.0462], ["Si", 0.1283, 0.8889, 0.0429], ["Si", 0.6352, 0.3718, 0.0394], ["Si", 0.6404, 0.8757, 0.0436], ["Si", 0.2371, 0.0204, 0.9973], ["Si", 0.2582, 0.5041, 0.0075], ["Si", 0.7598, 0.0039, 0.0014], ["Si", 0.7355, 0.5148, 0.9967], ["Ge", 0.0402, 0.2383, 0.9981], ["Ge", 0.9716, 0.8013, 0.9979], ["Ge", 0.5547, 0.2129, 0.9896], ["Ge", 0.5354, 0.7266, 0.0016], ["O", 0.0915, 0.657, 0.6371], ["Al", 0.255, 0.6585, 0.6299], ["Ti", 0.1498, 0.6397, 0.9275], ["O", 0.2858, 0.9527, 0.9572], ["Al", 0.0562, 0.1774, 0.6662], ["Ti", 0.5757, 0.2808, 0.881], ["Ti", 0.9434, 0.3801, 0.6342], ["O", 0.8707, 0.8102, 0.6503], ["O", 0.3228, 0.8332, 0.8056], ["O", 0.2844, 0.4295, 0.5379], ["O", 0.8037, 0.4448, 0.9588], ["O", 0.6417, 0.1433, 0.865], ["Ti", 0.4102, 0.3735, 0.5228], ["O", 0.4497, 0.9729, 0.4924], ["O", 0.241, 0.8291, 0.6418], ["O", 0.7557, 0.801, 0.7955], ["Al", 0.4675, 0.4814, 0.7824], ["Ti", 0.0305, 0.8001, 0.6402], ["Ti", 0.6897, 0.4253, 0.5864], ["O", 0.0926, 0.3166, 0.6261], ["O", 0.6419, 0.6166, 0.982], ["Ti", 0.1415, 0.8494, 0.8158], ["Ti", 0.3364, 0.6817, 0.7879], ["Ti", 0.3524, 0.7654, 0.5409], ["O", 0.5324, 0.4602, 0.661], ["O", 0.7844, 0.4569, 0.7408], ["Al", 0.2345, 0.3451, 0.6507], ["Al", 0.5186, 0.2671, 0.7116], ["Ti", 0.7606, 0.7651, 0.855], ["O", 0.8613, 0.9188, 0.9765], ["O", 0.9983, 0.093, 0.7096], ["O", 0.1142, 0.624, 0.4575], ["O", 0.2101, 0.0826, 0.553], ["O", 0.7842, 0.2709, 0.4878], ["O", 0.8377, 0.9019, 0.7272], ["O", 0.9852, 0.2439, 0.5341], ["Ti", 0.4913, 0.2373, 0.6088], ["O", 0.1491, 0.1293, 0.9843], ["O", 0.4851, 0.0989, 0.5791], ["O", 0.4624, 0.5539, 0.915], ["O", 0.9717, 0.4498, 0.6838], ["O", 0.1777, 0.6045, 0.9828], ["Ti", 0.5935, 0.1245, 0.8078], ["Ti", 0.1137, 0.6473, 0.751], ["O", 0.0123, 0.1595, 0.8332], ["O", 0.3424, 0.2766, 0.6199], ["O", 0.7431, 0.0325, 0.6542], ["O", 0.478, 0.7877, 0.9569], ["O", 0.6131, 0.5219, 0.8077], ["Ti", 0.4011, 0.5132, 0.6889], ["O", 0.5081, 0.7188, 0.536], ["O", 0.5259, 0.374, 0.5695], ["O", 0.178, 0.6619, 0.805], ["Ti", 0.7345, 0.8842, 0.6715], ["Ti", 0.1961, 0.9667, 0.6011], ["Al", 0.0513, 0.2078, 0.8897], ["O", 0.4155, 0.59, 0.7442], ["O", 0.1481, 0.0726, 0.6393], ["O", 0.6649, 0.6315, 0.687], ["O", 0.0302, 0.7882, 0.9453], ["O", 0.3879, 0.2084, 0.5132], ["O", 0.1609, 0.2705, 0.6971], ["O", 0.167, 0.218, 0.4719], ["O", 0.2203, 0.9973, 0.8408], ["Ti", 0.5571, 0.5537, 0.8675], ["Al", 0.3626, 0.845, 0.9282], ["Ti", 0.3196, 0.2684, 0.8342], ["O", 0.2005, 0.244, 0.8712], ["Ti", 0.9936, 0.9533, 0.7322], ["O", 0.9966, 0.5606, 0.9176], ["O", 0.1013, 0.9822, 0.7772], ["O", 0.6142, 0.9149, 0.7209], ["O", 0.4325, 0.9098, 0.8841], ["Al", 0.2483, 0.8615, 0.6964], ["O", 0.5727, 0.2924, 0.8118], ["O", 0.5102, 0.1478, 0.7478], ["O", 0.6544, 0.4233, 0.8817], ["O", 0.5565, 0.4062, 0.7413], ["O", 0.6307, 0.6917, 0.8756], ["O", 0.8696, 0.8611, 0.4599], ["O", 0.3346, 0.4126, 0.9782], ["Ti", 0.2125, 0.3393, 0.747], ["O", 0.5123, 0.5092, 0.4917], ["O", 0.8691, 0.6587, 0.8405], ["O", 0.9638, 0.3431, 0.8715], ["O", 0.4195, 0.5948, 0.8256], ["O", 0.2666, 0.5029, 0.6534], ["O", 0.9568, 0.4564, 0.4846], ["O", 0.3607, 0.3513, 0.7065], ["Ti", 0.3609, 0.4351, 0.9207], ["O", 0.221, 0.209, 0.7855], ["Al", 0.7175, 0.9245, 0.7627], ["O", 0.0253, 0.3527, 0.771], ["O", 0.6343, 0.5897, 0.5894], ["O", 0.3354, 0.9098, 0.5671], ["Ti", 0.8784, 0.3635, 0.5213], ["O", 0.0095, 0.0648, 0.9102], ["O", 0.0162, 0.7936, 0.777], ["O", 0.6805, 0.2584, 0.6054], ["O", 0.0285, 0.0195, 0.49], ["O", 0.5135, 0.9666, 0.7954], ["O", 0.6894, 0.2814, 0.7016], ["O", 0.6148, 0.1266, 0.4569], ["Al", 0.9555, 0.297, 0.817], ["O", 0.7652, 0.4442, 0.6441], ["Ti", 0.6878, 0.3916, 0.7856], ["Ti", 0.9288, 0.4248, 0.921], ["O", 0.7272, 0.0634, 0.7867], ["Ti", 0.727, 0.1942, 0.6553], ["O", 0.721, 0.465, 0.5307], ["O", 0.2396, 0.7343, 0.7305], ["O", 0.1703, 0.5015, 0.739], ["O", 0.3371, 0.3897, 0.7904], ["O", 0.8721, 0.4052, 0.5797], ["Ti", 0.6187, 0.6076, 0.5245], ["O", 0.2534, 0.7455, 0.9092], ["O", 0.5329, 0.1876, 0.6623], ["O", 0.808, 0.319, 0.8084], ["Al", 0.943, 0.4494, 0.7371], ["O", 0.2251, 0.5032, 0.9062], ["O", 0.283, 0.7744, 0.4883], ["O", 0.524, 0.2691, 0.9382], ["O", 0.0826, 0.867, 0.695], ["O", 0.669, 0.0969, 0.9774], ["O", 0.2842, 0.6676, 0.576], ["O", 0.9491, 0.6003, 0.754], ["O", 0.3708, 0.3734, 0.4545], ["Ti", 0.97, 0.9125, 0.9076], ["Ti", 0.6851, 0.4672, 0.6922], ["Ti", 0.5762, 0.6653, 0.64], ["O", 0.821, 0.8826, 0.8875], ["O", 0.3515, 0.9549, 0.7165], ["Ti", 0.3875, 0.9687, 0.837], ["O", 0.0617, 0.8872, 0.5916], ["O", 0.6202, 0.8166, 0.6367], ["O", 0.4134, 0.6629, 0.6547], ["O", 0.8999, 0.2265, 0.6512], ["O", 0.0513, 0.8498, 0.8613], ["O", 0.4155, 0.137, 0.8372], ["O", 0.7048, 0.6853, 0.4849], ["Al", 0.4844, 0.9945, 0.7376], ["Ti", 0.3861, 0.0646, 0.5372], ["Al", 0.888, 0.7081, 0.7881], ["O", 0.0216, 0.295, 0.9444], ["Ti", 0.0984, 0.1458, 0.5161], ["Al", 0.1373, 0.0994, 0.8103], ["O", 0.4212, 0.3599, 0.8707]]}, "structure_after_r2scan": {"lattice_angstrom": [[11.229, 0.0, 0.0], [0.0, 11.229, 0.0], [0.0, 0.0, 31.755]], "sites_fractional": [["Ge", 0.9709, 0.9693, 0.4425], ["Ge", 0.2621, 0.2702, 0.4329], ["Ge", 0.016, 0.5177, 0.4397], ["Ge", 0.2232, 0.7283, 0.4412], ["Ge", 0.5113, 0.0196, 0.4446], ["Ge", 0.725, 0.2269, 0.4402], ["Ge", 0.4782, 0.4804, 0.4379], ["Ge", 0.7609, 0.7614, 0.4413], ["Ge", 0.3729, 0.1184, 0.3966], ["Ge", 0.367, 0.625, 0.3969], ["Ge", 0.8687, 0.1167, 0.3983], ["Ge", 0.869, 0.6211, 0.3972], ["Si", 0.1241, 0.3835, 0.3941], ["Si", 0.1217, 0.8747, 0.399], ["Si", 0.6263, 0.3747, 0.3974], ["Si", 0.6218, 0.8782, 0.4006], ["Si", 0.2451, 0.9958, 0.3543], ["Si", 0.2488, 0.5006, 0.3517], ["Si", 0.745, 0.9957, 0.354], ["Si", 0.7471, 0.4973, 0.3536], ["Ge", 0.998, 0.2483, 0.3548], ["Ge", 0.9994, 0.7497, 0.354], ["Ge", 0.4999, 0.2497, 0.3536], ["Ge", 0.5009, 0.7522, 0.3552], ["Ge", 0.1264, 0.1236, 0.3094], ["Ge", 0.3736, 0.3764, 0.3094], ["Ge", 0.1264, 0.6236, 0.3094], ["Ge", 0.3736, 0.8764, 0.3094], ["Ge", 0.6264, 0.1236, 0.3094], ["Ge", 0.8736, 0.3764, 0.3094], ["Ge", 0.6264, 0.6236, 0.3094], ["Ge", 0.8736, 0.8764, 0.3094], ["Ge", 0.0014, 0.9986, 0.2642], ["Ge", 0.2486, 0.2514, 0.2642], ["Ge", 0.0014, 0.4986, 0.2642], ["Ge", 0.2486, 0.7514, 0.2642], ["Ge", 0.5014, 0.9986, 0.2642], ["Ge", 0.7486, 0.2514, 0.2642], ["Ge", 0.5014, 0.4986, 0.2642], ["Ge", 0.7486, 0.7514, 0.2642], ["Ge", 0.3736, 0.1236, 0.22], ["Ge", 0.3736, 0.6236, 0.22], ["Ge", 0.8736, 0.1236, 0.22], ["Ge", 0.8736, 0.6236, 0.22], ["Si", 0.1264, 0.3764, 0.22], ["Si", 0.1264, 0.8764, 0.22], ["Si", 0.6264, 0.3764, 0.22], ["Si", 0.6264, 0.8764, 0.22], ["Si", 0.2486, 0.9986, 0.1768], ["Si", 0.2486, 0.4986, 0.1768], ["Si", 0.7486, 0.9986, 0.1768], ["Si", 0.7486, 0.4986, 0.1768], ["Ge", 0.0014, 0.2514, 0.1768], ["Ge", 0.0014, 0.7514, 0.1768], ["Ge", 0.5014, 0.2514, 0.1768], ["Ge", 0.5014, 0.7514, 0.1768], ["Ge", 0.1264, 0.1236, 0.1326], ["Ge", 0.3736, 0.3764, 0.1326], ["Ge", 0.1264, 0.6236, 0.1326], ["Ge", 0.3736, 0.8764, 0.1326], ["Ge", 0.6264, 0.1236, 0.1326], ["Ge", 0.8736, 0.3764, 0.1326], ["Ge", 0.6264, 0.6236, 0.1326], ["Ge", 0.8736, 0.8764, 0.1326], ["Ge", 0.0015, 0.0023, 0.0885], ["Ge", 0.2581, 0.2466, 0.0862], ["Ge", 0.9982, 0.5026, 0.0865], ["Ge", 0.2488, 0.7516, 0.086], ["Ge", 0.5025, 0.9957, 0.0866], ["Ge", 0.7521, 0.2527, 0.0869], ["Ge", 0.5039, 0.4913, 0.0871], ["Ge", 0.7537, 0.7469, 0.0883], ["Ge", 0.3836, 0.1181, 0.0382], ["Ge", 0.3805, 0.621, 0.0444], ["Ge", 0.8801, 0.1289, 0.043], ["Ge", 0.8709, 0.6262, 0.0386], ["Si", 0.1296, 0.378, 0.0467], ["Si", 0.1254, 0.8869, 0.0432], ["Si", 0.6297, 0.3695, 0.0405], ["Si", 0.634, 0.8718, 0.0455], ["Si", 0.2306, 0.0211, 0.9987], ["Si", 0.2463, 0.5026, 0.0057], ["Si", 0.7538, 0.0003, 0.0049], ["Si", 0.7262, 0.5139, 0.9986], ["Ge", 0.0332, 0.2373, 0.0001], ["Ge", 0.9641, 0.8022, 0.0003], ["Ge", 0.5486, 0.2072, 0.9925], ["Ge", 0.5294, 0.7272, 0.0023], ["O", 0.0767, 0.6526, 0.6364], ["Al", 0.2409, 0.6522, 0.6296], ["Ti", 0.1311, 0.6489, 0.9283], ["O", 0.2825, 0.9586, 0.958], ["Al", 0.0434, 0.1705, 0.6658], ["Ti", 0.5548, 0.2668, 0.8833], ["Ti", 0.9322, 0.3723, 0.635], ["O", 0.8591, 0.8151, 0.6495], ["O", 0.3007, 0.8301, 0.8082], ["O", 0.2744, 0.4277, 0.5382], ["O", 0.7887, 0.4388, 0.9606], ["O", 0.6251, 0.132, 0.8655], ["Ti", 0.4021, 0.3765, 0.5231], ["O", 0.446, 0.978, 0.4926], ["O", 0.2277, 0.8218, 0.6421], ["O", 0.7394, 0.7924, 0.7966], ["Al", 0.4519, 0.4781, 0.7836], ["Ti", 0.0193, 0.7974, 0.6391], ["Ti", 0.6791, 0.4182, 0.5864], ["O", 0.0826, 0.3062, 0.6296], ["O", 0.6328, 0.6146, 0.9831], ["Ti", 0.1238, 0.8474, 0.8167], ["Ti", 0.3203, 0.6782, 0.7895], ["Ti", 0.3485, 0.759, 0.542], ["O", 0.5182, 0.4585, 0.6633], ["O", 0.7682, 0.454, 0.7432], ["Al", 0.2262, 0.3383, 0.6543], ["Al", 0.5012, 0.2636, 0.7121], ["Ti", 0.7503, 0.7547, 0.8563], ["O", 0.8532, 0.916, 0.9788], ["O", 0.9817, 0.0844, 0.7085], ["O", 0.1131, 0.628, 0.4588], ["O", 0.2031, 0.0786, 0.5539], ["O", 0.789, 0.274, 0.4872], ["O", 0.8215, 0.8903, 0.7276], ["O", 0.9887, 0.2523, 0.5355], ["Ti", 0.4767, 0.2329, 0.607], ["O", 0.141, 0.1288, 0.9859], ["O", 0.473, 0.0852, 0.5833], ["O", 0.4383, 0.5552, 0.9143], ["O", 0.9557, 0.4436, 0.6847], ["O", 0.1631, 0.6032, 0.9824], ["Ti", 0.5779, 0.1166, 0.8088], ["Ti", 0.099, 0.6447, 0.7508], ["O", 0.9981, 0.1628, 0.836], ["O", 0.3291, 0.2718, 0.6208], ["O", 0.7243, 0.034, 0.6573], ["O", 0.474, 0.792, 0.9578], ["O", 0.5962, 0.5091, 0.8103], ["Ti", 0.3866, 0.5141, 0.6897], ["O", 0.5062, 0.7177, 0.5406], ["O", 0.5141, 0.3757, 0.5713], ["O", 0.1622, 0.6563, 0.8052], ["Ti", 0.7213, 0.8821, 0.6715], ["Ti", 0.1863, 0.9617, 0.6002], ["Al", 0.0363, 0.2102, 0.8919], ["O", 0.4007, 0.5869, 0.7458], ["O", 0.1354, 0.0621, 0.6404], ["O", 0.6581, 0.6257, 0.6865], ["O", 0.0198, 0.7906, 0.947], ["O", 0.3856, 0.2099, 0.5201], ["O", 0.1456, 0.2612, 0.7003], ["O", 0.174, 0.2158, 0.4739], ["O", 0.2005, 0.9982, 0.8412], ["Ti", 0.5445, 0.5404, 0.8701], ["Al", 0.3561, 0.8478, 0.93], ["Ti", 0.3024, 0.2667, 0.8354], ["O", 0.1866, 0.2518, 0.8746], ["Ti", 0.977, 0.9463, 0.7317], ["O", 0.9748, 0.5645, 0.9226], ["O", 0.0755, 0.9806, 0.7789], ["O", 0.5967, 0.9076, 0.7221], ["O", 0.4198, 0.9083, 0.884], ["Al", 0.2338, 0.8559, 0.6963], ["O", 0.5553, 0.2825, 0.8124], ["O", 0.4922, 0.1429, 0.7475], ["O", 0.6354, 0.4097, 0.8853], ["O", 0.5385, 0.4014, 0.7425], ["O", 0.6287, 0.6734, 0.8789], ["O", 0.8695, 0.8602, 0.4615], ["O", 0.3116, 0.4124, 0.9727], ["Ti", 0.1957, 0.3363, 0.7483], ["O", 0.5056, 0.5145, 0.4924], ["O", 0.8601, 0.6524, 0.8397], ["O", 0.9471, 0.3461, 0.8734], ["O", 0.4045, 0.5918, 0.8266], ["O", 0.2514, 0.4991, 0.6545], ["O", 0.9546, 0.4657, 0.4872], ["O", 0.3431, 0.3471, 0.706], ["Ti", 0.3284, 0.4423, 0.9158], ["O", 0.2041, 0.2065, 0.7878], ["Al", 0.7021, 0.9145, 0.7629], ["O", 0.0079, 0.3532, 0.7732], ["O", 0.6295, 0.5834, 0.5922], ["O", 0.326, 0.9035, 0.5675], ["Ti", 0.8772, 0.3667, 0.5218], ["O", 0.9966, 0.0635, 0.9111], ["O", 0.0015, 0.7882, 0.7778], ["O", 0.6678, 0.2494, 0.6031], ["O", 0.0202, 0.0263, 0.4908], ["O", 0.4901, 0.9643, 0.796], ["O", 0.6748, 0.2762, 0.7048], ["O", 0.613, 0.1319, 0.4599], ["Al", 0.9385, 0.2989, 0.8194], ["O", 0.7484, 0.4242, 0.646], ["Ti", 0.6711, 0.3804, 0.7859], ["Ti", 0.9152, 0.4252, 0.9237], ["O", 0.7098, 0.052, 0.7876], ["Ti", 0.7098, 0.1961, 0.6556], ["O", 0.7127, 0.4633, 0.5314], ["O", 0.227, 0.7302, 0.7313], ["O", 0.1549, 0.4982, 0.7393], ["O", 0.3216, 0.3864, 0.7913], ["O", 0.8618, 0.4026, 0.5814], ["Ti", 0.6154, 0.6079, 0.5251], ["O", 0.2437, 0.7491, 0.9137], ["O", 0.5214, 0.1931, 0.6616], ["O", 0.79, 0.3072, 0.8097], ["Al", 0.9262, 0.4459, 0.7377], ["O", 0.1961, 0.5151, 0.901], ["O", 0.2887, 0.77, 0.4883], ["O", 0.5165, 0.2481, 0.9396], ["O", 0.0688, 0.8584, 0.6957], ["O", 0.6614, 0.0917, 0.9813], ["O", 0.2776, 0.6604, 0.5765], ["O", 0.934, 0.5981, 0.7526], ["O", 0.3737, 0.3676, 0.4562], ["Ti", 0.9568, 0.9112, 0.9091], ["Ti", 0.6706, 0.46, 0.6936], ["Ti", 0.566, 0.6599, 0.6405], ["O", 0.8105, 0.8736, 0.8886], ["O", 0.3335, 0.9509, 0.7174], ["Ti", 0.3675, 0.968, 0.838], ["O", 0.0537, 0.8801, 0.5901], ["O", 0.6075, 0.8123, 0.6377], ["O", 0.4006, 0.6581, 0.6562], ["O", 0.8867, 0.2198, 0.6513], ["O", 0.0408, 0.8417, 0.8638], ["O", 0.3988, 0.1365, 0.8415], ["O", 0.7013, 0.6863, 0.4861], ["Al", 0.4675, 0.9899, 0.7379], ["Ti", 0.38, 0.06, 0.5385], ["Al", 0.8724, 0.7031, 0.7872], ["O", 0.009, 0.293, 0.9462], ["Ti", 0.0955, 0.1483, 0.5165], ["Al", 0.1159, 0.0978, 0.8107], ["O", 0.4073, 0.3606, 0.8709]]}, "definitions": "The barrier for holes is the channel's valence edge less the insulator's, and that for electrons is the insulator's conduction edge less the channel's. By our own rule, the glass's valence edge passes over one filled level for every 20 anions, which in oxides usually puts it 0.2 to 0.7 eV under the highest, and with nitrogen can put it further. Its conduction edge passes over up to as many empty levels that are spread over fewer than ten atoms.", "run_times": ["r²SCAN and HSE06 on the channel's crystal in our DFT code (8 atoms): 227 s on 16 vCPUs (AMD EPYC).", "melt, quench and vibrations of the glass with PET-MAD, 6 runs (114 atoms): 1,011 to 3,259 s each on 4 vCPUs (AMD EPYC, Intel Xeon).", "r²SCAN relaxation of the glass in our DFT code, 6 runs (114 atoms): 155 to 1,145 s each on 16 vCPUs (AMD EPYC, Intel Xeon).", "levels of the glass in our DFT code, once with HSE06 and twice with dielectric-dependent PBE0, 6 runs (114 atoms): 428 to 789 s each on 16 vCPUs (AMD EPYC, Intel Xeon).", "melt and quench of the insulator on the channel with PET-MAD, 10 runs (235 atoms): 754 to 1,261 s each on 16 vCPUs (Intel Xeon).", "r²SCAN relaxation of the stack in our DFT code, 10 runs (235 atoms): 223 to 607 s each on 16 vCPUs (Intel Xeon)."]}